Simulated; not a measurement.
{"material": "amorphous SiO₂/largely crystalline HfO₂ with an oxide layer of Ge, at 10.9×10¹⁴ cations/cm²", "family": "thinner and thicker dipole layers between amorphous silica and largely crystalline hafnia", "design": {"dopant": "Ge", "codopant": null, "share": 50, "cations": 12}, "added_cations_1e14_per_cm2": {"Ge": 10.88}, "method": "Learned potentials made this structure. NEP89 quenched the two films, and PET-MAD relaxed them, and then, with every mass set to 25 u, melted the middle of the stack at 5000 K, held it at 3200 K for 4.5 ps, cooled it to 1400 K in 9 ps and then to 100 K, and relaxed it. r²SCAN at 500 eV (PAW, Γ point, dipole correction) then relaxed it for up to 12 steps, towards 0.12 eV/Å. Atoms tagged 0 stayed where the potentials put them, and those tagged 2 moved as one body. The undoped stacks' and crystalline oxides' values were calculated beforehand in the DFT code, with the same PAW files. A threshold shift is the vacuum step of a blank, which is the same stack with a layer of HfO₂, less this stack's. The blank's layer has as many cations as this one. What HSE06 adds to the blank is taken from a blank with eight. No cell was tested for whether bonds still join the silica to the hafnia.", "check_against_measurements": "At this dose the method failed its check. With La, Al and Y, mean shifts from the blank were 0.37 V off, where predicting no shift gives 0.29, though the three came out in the measured order. From the stack with no layer, which wasn't the check's zero, they were 0.20 V off. The measured values were interpolated or scaled from other doses, and the other elements and quantities are unchecked at this one. No measured shift was compared for Ge.", "limits": "There is no silicon channel, gate metal or fixed charge, and the layer was put at the interface by hand. The potentials have no explicit long-range electrostatics. PET-MAD's energies favour large dipoles more than r²SCAN's do, so it probably exaggerates differences between layers. The slab's free faces can set its gap. The melt's height is fixed by an assumed volume for each oxide, which the added thickness mostly repeats.", "note": "This is one small glass. Its step scatters from glass to glass by 0.6 to 1.2 V, depending on the layer, so only the mean of many is a prediction. A state's shares are as the DFT code divides it among the atoms, and another division would give other shares.", "zero_of_the_shifts": "The blank only adds HfO₂ to HfO₂, which should shift nothing, yet its vacuum step lies 0.41 ± 0.05 V from that of the stack with no layer, for an unknown cause. So the zero of these shifts is unsure by about that much, and those from the blank were mostly more negative than the measured ones. This layer's mean shift is negative from the blank and positive from the stack with no layer, so the calculation doesn't show which way it moves a threshold.", "threshold_shift_of_all_cells_V": {"mean": -0.323, "standard_error": 0.074, "cells": 127, "mean_from_the_stack_with_no_layer": 0.088}, "r2SCAN": {"vacuum_step_hafnia_less_silica_eV": 0.103, "slab_gap_eV": 2.243, "highest_filled_state_shares": {"O": 0.94, "Si": 0.0, "Hf": 0.06, "Ge": 0.0}, "lowest_empty_state_shares": {"O": 0.62, "Si": 0.05, "Hf": 0.0, "Ge": 0.33}, "threshold_shift_V": -1.913, "largest_force_left_eV_per_angstrom": 0.081, "dopants": {"Ge": {"effective_coordination_number": 3.96, "oxygen_bond_angstrom": 1.756, "share_of_its_oxygens_on_Si": 0.4, "share_of_its_oxygens_on_Hf": 0.4}}, "Si_O_Si_bridges": 39, "oxygens_on_one_Si": 18, "O_O_bonds": 0}, "structure_from_the_learned_potentials": {"cell_angstrom": [10.5, 10.5, 31.0], "elements": "O Si Si Si O O O Si O O O Si Si O Si O Si Si Si O Si O O Si O O O Si Si O O O O O Si O O Si O O Si O O O O Si O O Si O O O O Si O Si O O O Si Si O O Si O O O O O O O O Hf O O Hf O O O O Hf O O Hf Hf O Hf O O O Hf O Hf O O O O O Hf O Hf O O O Hf O O Hf O O Hf Hf O O Hf O O O O Hf Hf O O O O Hf O Hf O O Hf O O O Hf O O O Hf O Hf O O Hf O O Ge O Ge O Ge O O O O O O O Ge O O O Ge Ge O O Ge Ge Ge Ge O O O Ge O O O O O Ge", "tags": "111000111110010001101110010110011100010110000011001010110000011100100001212122111212211222111112212121112212111121222211221111222212112222221121111111111111111111111111111111111111", "positions_angstrom": [[2.882, 2.895, 11.896], [3.237, 4.399, 11.39], [6.444, 7.335, 9.439], [1.159, 3.825, 6.22], [6.919, 7.622, 6.236], [6.469, 1.469, 6.458], [10.027, 4.105, 10.127], [6.948, 2.642, 12.236], [9.148, 9.877, 13.539], [7.769, 10.229, 11.292], [3.32, 8.865, 11.371], [8.874, 3.632, 6.546], [10.361, 4.846, 8.721], [1.13, 9.175, 12.996], [3.841, 4.795, 6.024], [1.033, 4.197, 7.807], [7.846, 0.888, 7.135], [8.164, 0.904, 10.239], [4.358, 9.545, 10.301], [4.77, 3.497, 5.625], [7.655, 5.777, 11.99], [9.773, 0.978, 10.208], [0.039, 8.293, 15.084], [8.081, 8.376, 7.12], [1.217, 0.791, 8.457], [6.513, 9.519, 13.464], [1.856, 8.238, 7.638], [2.576, 8.349, 17.622], [0.451, 0.036, 9.633], [8.982, 2.022, 6.839], [10.392, 9.069, 9.09], [4.064, 5.484, 12.257], [7.179, 6.311, 10.53], [7.284, 4.238, 12.304], [2.26, 1.358, 7.354], [3.602, 4.779, 7.623], [3.718, 9.927, 8.848], [7.77, 10.405, 12.919], [2.317, 4.683, 5.432], [7.434, 2.261, 10.74], [2.246, 9.851, 12.093], [7.567, 8.204, 8.679], [1.594, 2.268, 6.206], [10.159, 4.002, 5.594], [4.715, 6.122, 5.702], [6.066, 3.047, 6.508], [1.774, 5.128, 11.2], [5.514, 8.415, 10.21], [0.318, 7.854, 8.113], [0.245, 6.421, 8.887], [6.704, 0.251, 17.03], [8.157, 9.908, 6.579], [1.502, 0.033, 10.845], [4.162, 3.597, 8.566], [7.416, 2.968, 17.231], [3.701, 6.091, 13.728], [7.372, 3.883, 5.984], [3.384, 2.216, 8.167], [7.768, 0.681, 8.72], [3.17, 9.232, 7.471], [5.41, 7.195, 6.712], [4.109, 4.145, 10.062], [0.212, 6.868, 20.353], [0.106, 9.638, 14.171], [5.585, 6.609, 8.227], [2.811, 0.039, 6.578], [4.784, 0.537, 10.849], [9.612, 7.793, 6.993], [8.996, 4.578, 7.868], [4.389, 8.449, 6.78], [5.712, 3.369, 8.08], [2.203, 6.74, 13.773], [4.22, 0.013, 25.14], [6.762, 3.462, 20.193], [5.692, 0.014, 23.755], [2.945, 0.182, 21.392], [2.927, 8.771, 25.512], [8.212, 7.013, 23.56], [9.576, 3.558, 19.658], [9.567, 8.222, 18.446], [0.291, 1.974, 19.68], [8.216, 3.514, 23.561], [1.807, 9.711, 17.192], [4.22, 3.514, 25.142], [6.804, 5.267, 24.046], [5.854, 5.129, 15.979], [5.855, 7.288, 17.414], [5.687, 7.015, 23.752], [0.121, 1.764, 25.563], [0.12, 8.765, 25.565], [6.002, 5.379, 20.37], [2.995, 5.674, 19.457], [8.534, 3.549, 21.407], [6.988, 1.689, 21.933], [4.321, 1.895, 21.197], [2.967, 0.015, 23.554], [5.368, 8.763, 25.568], [1.972, 8.738, 21.737], [9.472, 3.514, 25.143], [4.879, 7.244, 20.774], [1.554, 5.268, 24.04], [1.843, 1.854, 21.947], [1.954, 3.244, 19.648], [4.52, 4.738, 21.44], [1.557, 1.766, 24.039], [0.436, 7.017, 23.75], [6.943, 8.917, 21.769], [6.807, 1.764, 24.048], [1.525, 0.205, 20.008], [9.598, 1.757, 21.5], [8.138, 9.905, 18.17], [9.615, 6.199, 18.643], [5.692, 3.515, 23.755], [1.929, 5.283, 21.935], [1.556, 8.766, 24.038], [0.441, 0.016, 23.749], [0.118, 5.266, 25.565], [5.365, 5.265, 25.568], [0.14, 5.584, 15.223], [2.972, 3.564, 21.461], [9.47, 7.015, 25.142], [8.218, 0.008, 23.562], [7.211, 5.353, 22.015], [4.177, 8.277, 17.397], [8.275, 4.11, 14.864], [8.408, 0.129, 21.432], [2.965, 3.516, 23.558], [9.475, 0.012, 25.141], [8.178, 5.267, 25.516], [8.181, 1.766, 25.517], [0.39, 8.943, 19.984], [2.925, 5.27, 25.511], [7.084, 0.45, 19.826], [9.755, 5.003, 22.002], [6.805, 8.765, 24.045], [2.96, 7.024, 23.556], [0.439, 3.517, 23.75], [2.928, 1.767, 25.511], [4.217, 7.016, 25.14], [5.368, 1.764, 25.568], [2.773, 6.865, 21.031], [9.57, 8.882, 21.535], [8.178, 8.764, 25.518], [9.015, 6.724, 21.665], [0.616, 1.771, 17.693], [9.388, 10.334, 16.742], [7.472, 4.492, 16.432], [3.175, 3.984, 17.199], [4.411, 4.057, 16.016], [5.13, 1.975, 18.704], [2.136, 4.576, 18.454], [2.067, 7.118, 16.639], [8.222, 5.833, 17.19], [9.537, 0.095, 19.524], [3.08, 0.443, 12.983], [9.377, 5.699, 12.358], [5.635, 5.691, 18.454], [6.865, 7.887, 15.78], [0.206, 4.562, 11.629], [5.377, 2.549, 12.608], [7.245, 6.78, 13.153], [2.193, 8.113, 19.184], [5.763, 8.749, 20.479], [6.349, 7.916, 14.151], [7.648, 1.523, 13.21], [4.518, 9.916, 20.437], [5.919, 1.849, 20.337], [0.539, 0.366, 16.709], [4.043, 1.576, 12.081], [1.181, 6.996, 15.169], [0.09, 3.612, 13.094], [5.032, 2.429, 15.886], [3.611, 4.756, 14.642], [6.043, 1.821, 17.232], [0.623, 5.153, 17.906], [4.713, 7.285, 14.127], [6.638, 8.464, 18.892], [0.722, 0.423, 14.943], [8.067, 6.244, 19.942], [9.672, 4.727, 14.124]]}, "structure_after_r2SCAN": {"cell_angstrom": [10.5, 10.5, 31.0], "elements": "O Si Si Si O O O Si O O O Si Si O Si O Si Si Si O Si O O Si O O O Si Si O O O O O Si O O Si O O Si O O O O Si O O Si O O O O Si O Si O O O Si Si O O Si O O O O O O O O Hf O O Hf O O O O Hf O O Hf Hf O Hf O O O Hf O Hf O O O O O Hf O Hf O O O Hf O O Hf O O Hf Hf O O Hf O O O O Hf Hf O O O O Hf O Hf O O Hf O O O Hf O O O Hf O Hf O O Hf O O Ge O Ge O Ge O O O O O O O Ge O O O Ge Ge O O Ge Ge Ge Ge O O O Ge O O O O O Ge", "tags": "111000111110010001101110010110011100010110000011001010110000011100100001212122111212211222111112212121112212111121222211221111222212112222221121111111111111111111111111111111111111", "positions_angstrom": [[2.847, 2.827, 11.861], [3.195, 4.348, 11.41], [6.444, 7.331, 9.445], [1.159, 3.825, 6.22], [6.919, 7.622, 6.236], [6.469, 1.469, 6.458], [10.031, 4.088, 10.111], [6.927, 2.627, 12.25], [9.176, 9.895, 13.583], [7.781, 10.222, 11.327], [3.297, 8.84, 11.36], [8.874, 3.632, 6.546], [10.361, 4.846, 8.721], [1.128, 9.127, 13.02], [3.841, 4.795, 6.024], [1.033, 4.197, 7.807], [7.846, 0.888, 7.135], [8.159, 0.888, 10.254], [4.341, 9.523, 10.306], [4.77, 3.497, 5.625], [7.638, 5.771, 12.011], [9.769, 0.972, 10.206], [-0.022, 8.106, 15.014], [8.081, 8.376, 7.12], [1.217, 0.791, 8.457], [6.551, 9.476, 13.534], [1.856, 8.238, 7.638], [2.594, 8.117, 17.728], [0.45, 0.034, 9.64], [8.982, 2.022, 6.839], [10.392, 9.069, 9.09], [4.031, 5.379, 12.318], [7.164, 6.31, 10.54], [7.249, 4.229, 12.312], [2.26, 1.358, 7.354], [3.602, 4.779, 7.623], [3.718, 9.927, 8.848], [7.781, 10.383, 12.966], [2.317, 4.683, 5.432], [7.436, 2.248, 10.756], [2.227, 9.814, 12.112], [7.567, 8.204, 8.679], [1.594, 2.268, 6.206], [10.159, 4.002, 5.594], [4.715, 6.122, 5.702], [6.066, 3.047, 6.508], [1.731, 5.08, 11.248], [5.506, 8.408, 10.2], [0.318, 7.854, 8.113], [0.245, 6.421, 8.887], [6.849, 0.169, 17.185], [8.157, 9.908, 6.579], [1.489, 0.006, 10.859], [4.162, 3.597, 8.566], [7.515, 2.893, 17.35], [3.729, 5.995, 13.805], [7.372, 3.883, 5.984], [3.384, 2.216, 8.167], [7.768, 0.681, 8.72], [3.17, 9.232, 7.471], [5.41, 7.195, 6.712], [4.057, 4.142, 10.059], [0.302, 6.636, 20.523], [0.108, 9.527, 14.23], [5.585, 6.609, 8.227], [2.811, 0.039, 6.578], [4.778, 0.504, 10.859], [9.612, 7.793, 6.993], [8.996, 4.578, 7.868], [4.389, 8.449, 6.78], [5.712, 3.369, 8.08], [2.222, 6.615, 13.872], [4.297, -0.223, 25.324], [6.877, 3.223, 20.367], [5.77, -0.222, 23.939], [3.016, -0.068, 21.571], [3.005, 8.535, 25.696], [8.29, 6.777, 23.745], [9.688, 3.328, 19.874], [9.628, 8.0, 18.635], [0.379, 1.728, 19.892], [8.293, 3.278, 23.746], [1.939, 9.525, 17.258], [4.298, 3.278, 25.327], [6.882, 5.031, 24.231], [5.897, 5.07, 16.122], [5.917, 7.042, 17.534], [5.765, 6.779, 23.937], [0.198, 1.527, 25.747], [0.198, 8.529, 25.75], [6.097, 5.13, 20.532], [3.04, 5.455, 19.599], [8.629, 3.32, 21.608], [7.05, 1.449, 22.116], [4.389, 1.631, 21.342], [3.044, -0.221, 23.738], [5.445, 8.527, 25.752], [2.041, 8.499, 21.896], [9.549, 3.278, 25.327], [4.94, 6.983, 20.923], [1.631, 5.032, 24.225], [1.902, 1.611, 22.104], [2.052, 2.998, 19.794], [4.618, 4.434, 21.552], [1.635, 1.53, 24.224], [0.514, 6.781, 23.934], [7.006, 8.663, 21.915], [6.885, 1.528, 24.232], [1.598, -0.044, 20.179], [9.667, 1.506, 21.688], [8.197, 9.703, 18.342], [9.692, 5.987, 18.831], [5.769, 3.279, 23.94], [2.026, 5.04, 22.099], [1.634, 8.53, 24.222], [0.518, -0.22, 23.933], [0.196, 5.029, 25.75], [5.443, 5.029, 25.753], [0.168, 5.391, 15.248], [3.047, 3.314, 21.646], [9.547, 6.779, 25.327], [8.296, -0.228, 23.746], [7.287, 5.134, 22.185], [4.185, 7.926, 17.483], [8.199, 4.078, 14.906], [8.465, -0.105, 21.623], [3.042, 3.28, 23.743], [9.552, -0.224, 25.326], [8.256, 5.031, 25.7], [8.258, 1.53, 25.702], [0.448, 8.726, 20.164], [3.002, 5.034, 25.696], [7.139, 0.226, 20.0], [9.831, 4.79, 22.2], [6.883, 8.528, 24.23], [3.038, 6.788, 23.741], [0.517, 3.281, 23.934], [3.006, 1.531, 25.695], [4.294, 6.78, 25.325], [5.446, 1.528, 25.753], [2.802, 6.627, 21.178], [9.639, 8.654, 21.72], [8.256, 8.528, 25.703], [9.083, 6.502, 21.862], [0.664, 1.513, 17.888], [9.48, 10.041, 16.899], [7.518, 4.413, 16.554], [3.198, 3.846, 17.282], [4.469, 3.955, 16.148], [5.235, 1.832, 18.855], [2.185, 4.339, 18.613], [1.956, 6.943, 16.744], [8.285, 5.75, 17.305], [9.589, -0.13, 19.697], [3.073, 0.402, 12.994], [9.355, 5.669, 12.354], [5.743, 5.465, 18.605], [6.83, 7.778, 15.86], [0.147, 4.53, 11.648], [5.348, 2.529, 12.588], [7.266, 6.782, 13.173], [2.212, 7.897, 19.286], [5.821, 8.49, 20.626], [6.355, 7.868, 14.227], [7.617, 1.506, 13.227], [4.565, 9.643, 20.601], [5.999, 1.628, 20.506], [0.607, 0.134, 16.866], [4.024, 1.535, 12.086], [1.152, 6.851, 15.235], [-0.032, 3.516, 13.063], [5.163, 2.353, 16.021], [3.728, 4.675, 14.742], [6.15, 1.724, 17.387], [0.664, 4.893, 18.058], [4.726, 7.232, 14.092], [6.674, 8.254, 19.013], [0.764, 0.227, 15.09], [8.155, 6.0, 20.111], [9.621, 4.62, 14.162]]}, "run_times": ["melt and quench of 2 cells with the learned potential PET-MAD, 64 runs (180 atoms): 3,212 to 9,440 s each on 4 vCPUs (AMD EPYC, Intel Xeon).", "r²SCAN relaxation, 128 runs (180 atoms): 86 to 940 s each on 16 vCPUs (AMD EPYC, Intel Xeon).", "HSE06 single point, 4 runs (180 atoms): 495 to 1,134 s each on 16 vCPUs (AMD EPYC)."]}